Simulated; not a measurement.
{"formula": "SmYGeI2", "space_group": "P3m1", "property": "one free layer's structure and bands, and the energy to peel it off the crystal", "method": {"name": "r²SCAN+rVV10, with HSE06 for the gap that is marked so", "program": "our DFT code", "known_error": "In our tests its exfoliation energies lay within the wide scatter of measurements for three crystals and 35% under the one measurement for a fourth, the gaps of 11 monolayers were on average a fifth narrower than tunnelling spectra give on a substrate (which itself narrows them), and the ionisation energies of three dichalcogenides were within 0.15 eV of the usual values on a substrate, so that with the narrow gaps their affinities came out 0.4 to 0.6 eV too large, while wide-gap BN's ionisation energy was 1.5 eV too small. Those tests were all without HSE06."}, "notes": ["The layer is polar, so its ionisation energies and affinities are for its lower face and then its upper one, by the heights in its structure.", "The band edges leave out the 4f levels of Sm, which may really lie in the gap and set the ionisation energy or the affinity.", "The layer's values leave out spin–orbit coupling, which can narrow a gap by several tenths of an eV, and move its edges, where they have I states.", "The shortest contact between the crystal's layers is I–I.", "The layer was relaxed with about 14 Å of vacuum between its images, keeping its symmetry, and wasn't tested for distortions or unstable vibrations. Its cell is converged to about 0.3% by its stress, with any steps made between relaxations in fixed cells.", "The space group and the ground state are the bulk crystal's, as are the sizes of the errors in the later notes, though their warnings about the method hold for the layer too.", "The remaining notes are on the crystal's structure and ground state.", "Sm is calculated as trivalent, with its 4f electrons held in the core, so their moment and levels are left out. Its PAW file is pslibrary's, regenerated with an added f projector that was set by agreement with VASP.", "Sm's empty 4f level may really lie below the conduction band, and narrow the gap. Sm is really divalent in salts such as its diiodide, but is held trivalent here. So this crystal may really lie above a mixture that holds Sm²⁺.", "With spin–orbit coupling a gap in r²SCAN+rVV10 is usually too narrow, so it needn't be nearer the real one than the gap without.", "The ground state's values with spin–orbit coupling are our DFT code's without it, plus the changes that VASP finds in r²SCAN, since our DFT code can't add it with our PAW files that hold 4f electrons in the core."], "caution": "Some of these results are doubtful; see the notes after them.", "values": {"exfoliation_energy_meV_per_Å2": 13.6, "exfoliation_energy_meV_per_atom": 42, "exfoliation_energy_from_a_better_stacking_meV_per_Å2": 13.9, "layer_band_gap_eV": 0.38, "layer_gap_is_direct": false, "layer_least_direct_gap_eV": 0.7, "layer_valence_top_at": "Γ", "layer_conduction_bottom_at": "M", "layer_band_gap_hse06_eV": 0.56, "layer_ionisation_energy_eV": [4.88, 4.73], "layer_electron_affinity_eV": [4.5, 4.36], "layer_step_in_vacuum_level_eV": 0.15, "layer_magnetic_order_without_4f_moments": "none", "layer_thickness_between_outermost_nuclei_Å": 7.19, "layer_strain_when_freed_percent": 0.0, "layer_spacing_in_the_crystal_Å": 10.65, "shortest_contact_between_layers_Å": 4.25}, "structure": {"free_layer": {"layer_group_in_its_standard_setting": "p3m1", "cell": {"a": 4.252, "b": 4.252, "gamma": 120.0}, "columns": ["element", "x", "y", "height_Å"], "atoms": [["Sm", 0.3333, 0.6667, -1.546], ["Y", 0.0, 0.0, 1.608], ["Ge", 0.6667, 0.3333, 0.061], ["I", 0.0, 0.0, -3.593], ["I", 0.3333, 0.6667, 3.593]], "relaxed_in": "r²SCAN+rVV10"}, "bulk_crystal": {"cell": {"a": 4.252, "c": 10.648}, "sites": [["Sm", "1a", 0, 0, 0], ["Y", "1b", "1/3", "2/3", 0.2962], ["Ge", "1c", "2/3", "1/3", 0.1506], ["I", "1a", 0, 0, 0.4821], ["I", "1b", "1/3", "2/3", 0.8077]], "relaxed_in": "r²SCAN+rVV10", "starting_structure": "a calculated one from the Open Quantum Materials Database"}}, "ground_state": {"method": "r²SCAN+rVV10", "program": "our DFT code", "energy_above_hull_meV_per_atom": 3, "magnetic_order_without_4f_moments": "none"}, "notes_on_the_results": {"notes": ["By an estimate from runs of rigid layers, the crystal would gain 0.4 meV/Å² by sliding its layers to another stacking.", "Where the edges lie is less sure than the gap, since other valleys may come close.", "In HSE06, by our DFT code, at the same positions and without spin–orbit coupling or a dipole correction, the layer's gap is 0.56 eV, indirect by 0.38 eV. The crystal's gap in HSE06 is 0.47 eV.", "The remaining notes are on the crystal's structure and ground state.", "The ground state's band edges weren't searched for again with spin–orbit coupling, so its gap with that may be too wide.", "In r²SCAN+rVV10, a gap as narrow as this crystal's is often half the real one, or less."]}, "run_times": {"this_property": ["Our DFT code, r²SCAN+rVV10 single point, 6 runs (5 atoms): from 9 s to 42 s (both of those: 256 k-points) on 4 vCPUs (Intel Xeon), summing to 1.9 min.", "Our DFT code, r²SCAN+rVV10 relaxation in a fixed cell (5 atoms, 64 k-points, cell with vacuum, 4 steps): 19 s on 4 vCPUs (Intel Xeon).", "Our DFT code, r²SCAN+rVV10 single point with band energies, 2 runs (5 atoms, 64 k-points, cell with vacuum): 19 s (bands at 33 k-points) and 30 s (bands at 71 k-points) on 4 vCPUs (Intel Xeon).", "Our DFT code, HSE06 single point with band energies, 3 runs (5 atoms): from 77 s (144 k-points, bands at 2 k-points) to 2.7 min (144 k-points, bands at 6 k-points) on 16 vCPUs, summing to 5.3 min.", "Together these used 97 vCPU-minutes."]}}